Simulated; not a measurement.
{"formula": "SrMn2As2", "space_group": "I4/mmm", "property": "refractive index and optical absorption", "method": {"name": "r²SCAN by independent particles, moved to HSE06's gap, without excitons, local fields, phonons or spin–orbit coupling", "program": "dft", "known_error": "We have no test on magnets, and in our tests on 54 other crystals with direct gaps over 1.2 eV, it missed the refractive index measured below the gap by 3% on average."}, "notes": ["In a magnet one shift for all transitions is crude, and those within an ion's own shell, which colour many such crystals, are missing.", "HSE06 can hold up moments and open a false gap in a compound that is really a metal, as many with one d electron or a mixed valence are.", "The onsets share the error of HSE06's gap. In our tests on 44 magnetic insulators of 3d metals, HSE06 missed the measured gap, mostly an edge of absorption, by 0.7 eV on average, and was usually too wide.", "Coordinates of k are in the reciprocal axes of the conventional cell.", "The remaining notes are on the crystal's structure and ground state.", "r²SCAN can choose the wrong magnetic order, or give one to a crystal that really has none."], "caution": "Some of these results are doubtful; see the notes after them.", "values": {"refractive_index_at_long_wavelengths": 3.36, "electronic_permittivity": 11.3, "refractive_index_at_589_nm": 3.75, "refractive_index_at_589_nm_by_polarisation": {"across c": 3.61, "along c": 4.01}, "birefringence_at_long_wavelengths": 0.088, "birefringence_at_589_nm": 0.399, "abbe_number": null, "onset_of_direct_absorption_at_1_per_μm_eV": 1.38, "onset_above_band_gap_eV": 0.34, "onset_of_direct_absorption_at_10_per_μm_eV": 1.7, "direct_absorption_at_589_nm_per_μm": 18, "efficiency_of_an_ideal_solar_cell_0.5_μm_thick_by_direct_absorption_percent": 22.9}, "structure": {"cell": {"a": 4.085, "c": 13.083}, "sites": [["Sr", "2a", 0, 0, 0], ["Mn", "4d", 0, 0.5, 0.25], ["As", "4e", 0, 0, 0.3651]], "relaxed_in": "r²SCAN", "starting_structure": "a calculated one from the Open Quantum Materials Database"}, "ground_state": {"method": "r²SCAN", "program": "dft", "energy_above_hull_meV_per_atom": 0, "magnetic_order": "antiferromagnetic"}, "notes_on_the_results": {"notes": ["Every transition is moved up by 0.45 eV, which makes the least direct gap 1.38 eV, as in HSE06. The band gap in HSE06 is 1.04 eV, and without phonons nothing is absorbed between the two.", "The transition across r²SCAN's least direct gap, at a point near k = (0, 0, 0.8), is allowed: its Kane energy 2|p|²/m is 1.94 eV, as a mean over polarisations (2.9 across c and 0.00 along c). That is summed over the 2 transitions within about 0.03 eV of the lowest.", "Some polarisation reaches 1 per μm at 1.38 eV, and at 1.52 eV all of them do, a spread of 0.14 eV. By axis, it is first reached at 1.38 eV across c and 1.52 eV along c.", "Up to 8 eV, the mean ε₂, smoothed, has peaks of 14 at 2.8 eV, 14 at 3.7 eV and 9.1 at 6.3 eV.", "Light of 589 nm lies above the direct gap, so the index there is the real part of a complex one, which we haven't tested and which can change fast with the wavelength. The mean index rises by 0.2325 from 656 to 486 nm, for an Abbe number of 11.8, which doesn't count, since the crystal absorbs at or near those wavelengths.", "Sunlight (AM1.5G) offers 46.1 mA/cm² above the band gap of 1.04 eV, of which a film 500 nm thick on a mirror, with no reflection at its front, absorbs 33.5 by direct transitions. With only the radiative loss of a perfect absorber with that gap, a film's efficiency would be 22.9%. With so indirect a gap a real film also absorbs with a phonon's help, as silicon does, and could be far more efficient.", "The remaining notes are on the crystal's structure and ground state.", "Without a U, the gap in r²SCAN of a compound with moments on an open d shell can be several times too narrow."]}, "run_times": {"this_property": ["HSE06 single point with band energies (5 atoms, 75 k-points, bands at 7 k-points, spin-polarised): 27 s on 16 vCPUs (AMD EPYC).", "r²SCAN single point with independent-particle optics, 2 runs (5 atoms, 400 k-points, spin-polarised): 28 s (1 k-point for the optics, 23 empty bands) and 5.5 min (37 empty bands) on 4 vCPUs (AMD EPYC).", "Together these used 31 vCPU-minutes."]}}